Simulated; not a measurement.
{"property": "XPS core-level shifts at a defect", "host": "β-Ga₂O₃", "formula": "Ga2O3", "space_group": "C2/m", "defect": "Al on a site of Ga next to an interstitial H", "symbol": "Al_Ga–H_i(+1)", "charge": 1, "series": ["Core-level shifts of Al in β-Ga₂O₃", "Core-level shifts of the host's atoms around a guest on a site of Ga next to an interstitial H in β-Ga₂O₃"], "method": "Every value is calculated by DFT, and not measured, in the plane-wave PAW program VASP 6.6.1. The cell has 170 sites, on a lattice from r²SCAN in our DFT code, with one mean-value k-point, a cutoff of 410 eV, a finer grid for the density than usual and the PAW files Al_GW, Ga_d_GW, H and O. The start is the lowest state of this charge in an earlier search of many sites, shapes and spins, in r²SCAN and HSE06. Its relaxation is in the meta-GGA r²SCAN, as a closed shell. That state's bonds, charges and core levels are used to choose at most three atoms, within 5.5 Å of the defect. On that structure, r²SCAN, the screened hybrid HSE06 and the GGA PBEsol give each one's binding energy as the difference of two total energies (ΔSCF), without and with a whole core hole. Its electron leaves the cell, the valence electrons relax, and the atoms and the other core electrons are held. The hole has no spin, and there is no spin–orbit coupling. Such an energy holds a constant of the PAW file, so only its shift is given, from a reference in the same supercell. Our own code aligns each cell with the perfect one by its far atoms' core levels, and takes out the potential of a charged defect's images, as Kumagai and Oba's point charges (Phys. Rev. B 89, 195205) in the crystal's calculated static permittivity. Bader charges are from critic2, with the smooth valence density summed in the whole density's basins, so they can differ from all-electron ones. The warm-ups start from neutral atoms' density, which in a charged cell draws a harmless warning from VASP's mixer (BRMIX).", "definitions": "A positive shift is to a higher binding energy. It's that between two peaks of one sample, with one Fermi level, in the limit of few defects. A defect that moves the Fermi level also moves all the peaks together, which isn't counted. A charged defect's own potential is counted, with no screening by free carriers or by a nearby defect of the other sign. The initial-state part is from the Kohn–Sham core level in the ground state, and the screening part is the rest, which is negative where the electrons screen the hole better than at the reference. The final state is the one that an SCF with a closed shell reached, and there are no satellites, widths or intensities. Few atoms lie beside a dilute defect, so a shift doesn't show that its peak could be seen. A small v is a vacancy.", "lab_check": "This method missed its lab check, whose mark was a mean miss of 25%. On 36 shifts of a host's atom with one or two known bonds changed, r²SCAN's mean miss was 0.63 eV, or 56% of the measured shifts' mean size (59% in HSE06 and 52% in PBEsol). Of the 34 that were measured at 0.3 eV or more, it gave 33 the right sign and 1 almost no shift, but it gave the smaller shift of Si–H in silicon the wrong sign. All are lines of O, C, Si, Ge or As, so no metal's line was checked, and none was measured at a lone defect in a bulk crystal. They are of the same bond at a surface, at an interface or in a film, where its strain, screening and charge differ. Our shift was too large in 13 of the 14 where our defect was charged (mostly O–H), and too small in 15 of the 22 where it was neutral. On 6 shifts between two forms of a guest, mostly in heavily doped or implanted samples, r²SCAN's mean miss was 2.55 eV (89%), with every sign right. Most of that miss is from two shifts in SiO₂ between forms of opposite charge, which it made about 2.5 times too large.", "known_error": "In our tests in r²SCAN, a cell about twice as large moved 35 shifts at 16 charged defects by a mean 0.02 eV (1.5% of their mean size) and at most 0.08, and 12 shifts at 6 neutral ones by a mean 0.04 eV (6%) and at most 0.15, at a deep defect in silicon. A cutoff of 600 eV with harder PAW files for the light elements moved 20 shifts by a mean 0.01 eV (0.7%). Like atoms' core levels in the perfect cells differ by up to 0.04 eV, and mostly by under 0.01, so a shift of under 0.1 eV means little. Searching 61 defects again, with three times the random moves, found a lower state at 7 of their 183 stable charges (4%).", "notes": ["H has no core level.", "In our tests on a few gas molecules, the frozen core of this PAW file for Al put two Al 2p shifts a mean 0.15 eV (12%) off all-electron ΔSCF's in PySCF."], "lines": [{"line": "Al 2p", "atom": "Al2", "which": "the defect's own Al", "neighbours_in_r²SCAN": "6 O at 1.87 to 1.98 Å", "Bader_charge_in_r²SCAN_e": 2.53, "against": "the line of Al_Ga(0) in the same crystal", "shift_eV": {"r²SCAN": 0.36, "HSE06": 0.36, "PBEsol": 0.35}, "agreement_between_methods": "The three methods agree on the sign. They span 0.01 eV, or 3% of their mean size.", "parts_in_r²SCAN_eV": {"initial_state": 0.36, "screening": 0.0}, "alignment_and_images_included_in_r²SCAN_eV": 0.3, "reference_sites_in_r²SCAN": [{"neighbours": "6 O at 1.88 to 2.00 Å", "Bader_charge_e": 2.53}]}, {"line": "O 1s", "atom": "O3", "which": "an O that is bonded to H, and is on or near a site of its own, 1.0 Å from the nearest part of the defect", "neighbours_in_r²SCAN": "1 H at 0.98 Å and 3 Ga at 1.94 to 2.14 Å", "Bader_charge_in_r²SCAN_e": -1.31, "against": "the line of O on the same kind of site in the perfect crystal", "shift_eV": {"r²SCAN": 2.66, "HSE06": 2.69, "PBEsol": 2.45}, "shift_from_the_mean_line_of_all_its_sites_eV": {"r²SCAN": 2.44, "HSE06": 2.46, "PBEsol": 2.23}, "agreement_between_methods": "The three methods agree on the sign. They span 0.24 eV, or 9% of their mean size.", "parts_in_r²SCAN_eV": {"initial_state": 2.2, "screening": 0.46}, "alignment_and_images_included_in_r²SCAN_eV": 0.29, "reference_sites_in_r²SCAN": [{"share": 0.33, "neighbours": "4 Ga at 1.87 to 2.08 Å", "Bader_charge_e": -1.31, "shift_from_the_mean_eV": 0.1}, {"share": 0.33, "neighbours": "3 Ga at 1.84 to 1.94 Å", "Bader_charge_e": -1.3, "shift_from_the_mean_eV": 0.12}, {"is_this_atom's": true, "share": 0.33, "neighbours": "3 Ga at 1.84 to 1.94 Å", "Bader_charge_e": -1.3, "shift_from_the_mean_eV": -0.22}]}, {"line": "Ga 2p", "atom": "Ga10", "which": "of the Ga at and around the defect, the one with the largest initial-state shift, which is on or near a site of its own, 2.3 Å from the nearest part of the defect", "neighbours_in_r²SCAN": "4 O at 1.81 to 1.94 Å", "Bader_charge_in_r²SCAN_e": 1.91, "against": "the line of Ga on the same kind of site in the perfect crystal", "shift_eV": {"r²SCAN": 0.79, "HSE06": 0.79, "PBEsol": 0.74}, "shift_from_the_mean_line_of_all_its_sites_eV": {"r²SCAN": 0.83, "HSE06": 0.84, "PBEsol": 0.81}, "agreement_between_methods": "The three methods agree on the sign. They span 0.05 eV, or 6% of their mean size.", "parts_in_r²SCAN_eV": {"initial_state": 0.76, "screening": 0.03}, "alignment_and_images_included_in_r²SCAN_eV": 0.29, "reference_sites_in_r²SCAN": [{"is_this_atom's": true, "share": 0.5, "neighbours": "4 O at 1.84 to 1.87 Å", "Bader_charge_e": 1.91, "shift_from_the_mean_eV": 0.04}, {"share": 0.5, "neighbours": "6 O at 1.94 to 2.08 Å", "Bader_charge_e": 2.0, "shift_from_the_mean_eV": -0.04}]}], "structure_in_r²SCAN": {"shape": "One H lies between the sites, with 1 O at 0.98 Å. One Al lies on a 6-fold site of Ga, with 6 O at 1.87 to 1.98 Å. Those two atoms are 2.78 Å apart. The site of Ga that holds Al is of kind 2 of 2, which has 6 O at 1.94 to 2.08 Å in the perfect crystal.", "largest_force_eV_per_Å": 0.02, "triplet_above_the_closed_shell_at_this_structure_and_k_point_eV": 3.59, "nearest_and_most_shifted_atoms": {"columns": "atom, x, y and z (Å from the defect's middle), Bader charge (e), and initial-state shift (eV; Al 2p, Ga 2p and O 1s) from its own site in the perfect crystal, or for one of the defect's own atoms from its reference", "rows": ["H1 -0.887 0.012 1.072 +0.63 –", "Al2 0.888 -0.012 -1.072 +2.53 +0.36", "O3 -1.851 -0.005 1.228 -1.31 +2.20", "O4 2.720 -0.008 -0.719 -1.39 +0.15", "O5 0.514 -1.432 0.122 -1.40 +0.27", "O6 0.510 1.408 0.126 -1.40 +0.30", "O7 -0.974 -0.012 -1.715 -1.38 +0.32", "O8 1.042 -1.469 -2.400 -1.38 +0.23", "O9 1.042 1.446 -2.400 -1.38 +0.24", "Ga10 -2.448 -0.009 -0.615 +1.91 +0.76", "Ga11 1.036 1.518 1.895 +1.90 +0.37", "Ga12 -2.272 1.586 2.596 +2.00 +0.62", "Ga13 1.033 -1.534 1.893 +1.90 +0.36", "Ga14 -2.263 -1.601 2.594 +2.00 +0.62", "O15 -0.361 1.491 3.160 -1.31 +0.39", "O16 -0.360 -1.500 3.160 -1.31 +0.38", "O17 -2.415 -0.005 3.863 -1.30 +0.54", "O18 -3.383 1.534 -0.710 -1.29 +0.46", "O19 -3.382 -1.552 -0.715 -1.29 +0.46", "O20 -4.122 -1.516 2.151 -1.29 +0.41"]}, "references": {"Al_Ga(0)": "One Al lies on a 6-fold site of Ga, with 6 O at 1.88 to 2.00 Å. The site of Ga that holds Al is of kind 2 of 2, which has 6 O at 1.94 to 2.07 Å in the perfect crystal."}, "primitive_cell_Å": ["0.0000 3.0398 0.0000", "-1.3888 0.0000 5.6410", "6.1283 -1.5199 0.0022"], "supercell_matrix": [[-2, -2, -1], [-4, 1, 0], [1, -1, -2]], "nearest_image_Å": 12.6}, "run_times": ["r²SCAN relaxation in VASP, with core levels and a triplet's single point, 2 runs (170 to 171 atoms): 2,228 to 2,401 s each on 16 vCPUs (AMD EPYC).", "r²SCAN relaxation of the perfect cell in VASP, with core levels (170 atoms): 1,010 s on 16 vCPUs (AMD EPYC).", "r²SCAN single point in VASP, and its Bader charges in critic2, 3 runs (170 to 171 atoms): 614 to 876 s each on 16 vCPUs (AMD EPYC).", "r²SCAN single points without a core hole and with each, in VASP, from a semilocal warm-up, 4 runs (170 to 171 atoms): 685 to 2,458 s each on 16 vCPUs (AMD EPYC, Intel Xeon).", "HSE06 single point without a core hole, in VASP, from a semilocal warm-up, 3 runs (170 to 171 atoms): 2,395 to 2,889 s each on 16 vCPUs (AMD EPYC).", "HSE06 single point with a core hole, in VASP, from a semilocal warm-up, 9 runs (170 to 171 atoms): 2,048 to 3,707 s each on 16 vCPUs (AMD EPYC, Intel Xeon).", "PBEsol single points without a core hole and with each, in VASP, from a semilocal warm-up, 4 runs (170 to 171 atoms): 481 to 1,358 s each on 16 vCPUs (AMD EPYC).", "PBEsol single point without a core hole, in VASP, from a semilocal warm-up (170 atoms): 371 s on 16 vCPUs (AMD EPYC)."]}